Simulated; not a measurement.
{"formula": "Cs2CuFe3F12", "space_group": "P-1", "property": "effective masses", "method": {"name": "r²SCAN+U without spin–orbit coupling or phonons, as the bare bands' conductivity masses, averaged over each edge's carriers at 300 K", "program": "The DFT code and BoltzTraP2 26.3.1"}, "notes": ["A carrier's mass is the harmonic mean over directions.", "The distance to the next band is the least at one k-point, among the states within 0.1 eV of the edge.", "A density-of-states mass is that of one band with both spins which would hold as many carriers.", "The moments are held in their order, which a real crystal may have lost at 300 K. Another order, even of nearly the same energy, can halve or double a heavy mass.", "Values are capped at 50 mₑ. A heavier mass is only rough, and the interpolation's noise can make it far too light.", "These masses can depend strongly on the U, and with the same U two codes differed by a quarter in one of our tests. Real carriers in such a crystal may hop as small polarons, which are left out.", "Coordinates of k are in the reciprocal axes of the conventional cell.", "The remaining notes are on the crystal's structure and ground state.", "r²SCAN+U can choose the wrong magnetic order, or give one to a crystal that really has none.", "With a U, an order of the d orbitals can distort a crystal far more than it really does."], "caution": "Some of these results are doubtful; see the notes after them.", "structure": {"cell": {"a": 7.207, "b": 7.318, "c": 7.45, "alpha": 91.33, "beta": 118.03, "gamma": 119.27}, "sites": [["Cs", "2i", 0.2565, 0.3739, 0.6318], ["Cu", "1a", 0, 0, 0], ["Fe", "1c", 0, 0.5, 0], ["Fe", "1d", 0.5, 0, 0], ["Fe", "1f", 0.5, 0, 0.5], ["F", "2i", 0.1261, 0.3155, 0.0738], ["F", "2i", 0.242, 0.6899, 0.3022], ["F", "2i", 0.2441, 0.0706, 0.9327], ["F", "2i", 0.25, 0.6625, 0.9337], ["F", "2i", 0.2764, 0.0869, 0.3456], ["F", "2i", 0.3546, 0.9201, 0.6708]], "relaxed_in": "r²SCAN+U (U = 2.5 eV on Fe)", "starting_structure": "a calculated one from the Alexandria database"}, "values": {"electron_mass_mₑ": 11, "electron_masses_by_direction_mₑ": {"at 14° from a": 5.0, "at 16° from [110]": 19, "normal to the ab plane": "over 50"}, "electron_density_of_states_mass_mₑ": 7.8, "effective_density_of_conduction_states_at_300_K_per_cm3": 5.5e+20, "conduction_bottom_at": "zone-boundary point k = (−0.5, 0.5, 0.5)", "distance_to_the_next_conduction_band_of_its_spin_eV": 0.47, "distance_to_the_conduction_bottom_of_the_other_spin_eV": 0.36, "hole_mass_mₑ": 27, "hole_masses_by_direction_mₑ": {"at 3° from [110]": 9.7, "at 18° from the normal to the ab plane": "over 50", "at 18° from [1−10]": "over 50"}, "hole_density_of_states_mass_mₑ": 13, "effective_density_of_valence_states_at_300_K_per_cm3": 1.1e+21, "valence_top_at": "zone-boundary point k = (0, 0.5, 0)", "distance_to_the_next_valence_band_of_its_spin_eV": 1.65, "distance_to_the_valence_top_of_the_other_spin_eV": 1.01}, "ground_state": {"method": "r²SCAN+U", "program": "dft", "energy_above_hull_meV_per_atom": 0, "magnetic_order": "ferrimagnetic", "kind_of_order_is_decided_in_this_method": false}, "notes_on_the_results": {"notes": ["Electrons, whose edge lies at the zone-boundary point k = (−0.5, 0.5, 0.5): 5.00 mₑ at 14° from a, 19.2 at 16° from [110] and 96 normal to the ab plane, with a harmonic mean of 11.4. Their density-of-states mass, that of one band with both spins which would hold as many carriers as all their valleys do, is 7.83 mₑ. At the edge's own wavevector, the next band of its spin lies 0.57 eV higher. Among the states within 0.1 eV of the edge, that vertical distance falls to about 0.47 eV. The other spin's edge lies about 0.36 eV higher.", "Holes, whose edge lies at the zone-boundary point k = (0, 0.5, 0): 9.69 mₑ at 3° from [110], 140 at 18° from the normal to the ab plane and 17000 at 18° from [1−10], with a harmonic mean of 27.2. Their density-of-states mass, that of one band with both spins which would hold as many carriers as all their valleys do, is 12.6 mₑ. At the edge's own wavevector, the next band of its spin lies 1.74 eV lower. Among the states within 0.1 eV of the edge, that vertical distance falls to about 1.65 eV. The other spin's edge lies about 1.01 eV lower.", "HSE06 puts the conduction bottom at zone-boundary point k = (0, 0.5, 0), so the electrons' masses may differ from these.", "The gap of these bands, 0.34 eV, is well under HSE06's, 1.23, but HSE06 can overstate the gaps of such compounds, so either may be the nearer.", "The real crystal may be a metal, without these band edges.", "The remaining notes are on the crystal's structure and ground state.", "The crystal's relaxation began in space group R-3m with 18 atoms in the primitive cell, and didn't keep that symmetry.", "The magnetic order is undecided, since the runs disagree on how the lowest states rank.", "The crystal has moments on Cu, which has no U, and in our tests on such compounds the gap in r²SCAN+U was typically a third of HSE06's."], "on_the_method": {"known_error": "We have no test on magnets or on bands as narrow as its electrons' and holes', whose masses depend strongly on the functional and the U, and whose real carriers often hop as small polarons."}}, "run_times": {"this_property": ["r²SCAN+U single point with band energies, 4 runs (18 atoms, 5×5×5 k-mesh, spin-polarised): from 50 s (bands at 112 k-points) to 68 s (bands at 301 k-points) on 16 vCPUs (Intel Xeon), summing to 4.0 min.", "BoltzTraP2, band interpolation and Boltzmann transport (18 atoms, 5 bands, 373 irreducible k-points): 3 s on 4 vCPUs (AMD EPYC).", "Together these used 63 vCPU-minutes."]}}